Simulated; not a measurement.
{"material": "amorphous SiO₂/largely crystalline HfO₂ with an oxide layer of Tl, at 10.9×10¹⁴ cations/cm²", "family": "thinner and thicker dipole layers between amorphous silica and largely crystalline hafnia", "design": {"dopant": "Tl", "codopant": null, "share": 50, "cations": 12}, "added_cations_1e14_per_cm2": {"Tl": 10.88}, "method": "Learned potentials made this structure. NEP89 quenched the two films, and PET-MAD relaxed them, and then, with every mass set to 25 u, melted the middle of the stack at 5000 K, held it at 3200 K for 4.5 ps, cooled it to 1400 K in 9 ps and then to 100 K, and relaxed it. r²SCAN at 500 eV (PAW, Γ point, dipole correction) then relaxed it for up to 12 steps, towards 0.12 eV/Å. Atoms tagged 0 stayed where the potentials put them, and those tagged 2 moved as one body. The undoped stacks' and crystalline oxides' values were calculated beforehand in the DFT code, with the same PAW files. A threshold shift is the vacuum step of a blank, which is the same stack with a layer of HfO₂, less this stack's. The blank's layer has as many cations as this one. What HSE06 adds to the blank is taken from a blank with eight. No cell was tested for whether bonds still join the silica to the hafnia.", "check_against_measurements": "At this dose the method failed its check. With La, Al and Y, mean shifts from the blank were 0.37 V off, where predicting no shift gives 0.29, though the three came out in the measured order. From the stack with no layer, which wasn't the check's zero, they were 0.20 V off. The measured values were interpolated or scaled from other doses, and the other elements and quantities are unchecked at this one. No measured shift was compared for Tl.", "limits": "There is no silicon channel, gate metal or fixed charge, and the layer was put at the interface by hand. The potentials have no explicit long-range electrostatics. PET-MAD's energies favour large dipoles more than r²SCAN's do, so it probably exaggerates differences between layers. The slab's free faces can set its gap. The melt's height is fixed by an assumed volume for each oxide, which the added thickness mostly repeats.", "note": "This is one small glass. Its step scatters from glass to glass by 0.6 to 1.2 V, depending on the layer, so only the mean of many is a prediction. A state's shares are as the DFT code divides it among the atoms, and another division would give other shares.", "zero_of_the_shifts": "The blank only adds HfO₂ to HfO₂, which should shift nothing, yet its vacuum step lies 0.41 ± 0.05 V from that of the stack with no layer, for an unknown cause. So the zero of these shifts is unsure by about that much, and those from the blank were mostly more negative than the measured ones.", "threshold_shift_of_all_cells_V": {"mean": -1.462, "standard_error": 0.076, "cells": 119, "mean_from_the_stack_with_no_layer": -1.042}, "r2SCAN": {"vacuum_step_hafnia_less_silica_eV": 0.249, "slab_gap_eV": 2.811, "highest_filled_state_shares": {"O": 0.57, "Si": 0.01, "Hf": 0.03, "Tl": 0.4}, "lowest_empty_state_shares": {"O": 0.26, "Si": 0.01, "Hf": 0.03, "Tl": 0.7}, "threshold_shift_V": -2.195, "largest_force_left_eV_per_angstrom": 0.33, "dopants": {"Tl": {"effective_coordination_number": 2.77, "oxygen_bond_angstrom": 2.536, "share_of_its_oxygens_on_Si": 0.5, "share_of_its_oxygens_on_Hf": 0.5}}, "Si_O_Si_bridges": 45, "oxygens_on_one_Si": 6, "O_O_bonds": 0}, "structure_from_the_learned_potentials": {"cell_angstrom": [10.5, 10.5, 30.0], "elements": "O O O O O Si O Si O O O O Si O Si O Si O Si O O O O Si O Si Si Si O Si O O O Si O Si Si O Si Si O O Si O O Si O Si O O O O O O O Si Si O O O O Si O O O O O O Si O O Si O O O O Hf O Hf Hf Hf Hf O O O O O O O Hf O O O O O O Hf O Hf Hf O O O O O O Hf O O O O Hf O Hf O O O Hf O Hf O O O O Hf O O O O O Hf Hf Hf O O Hf Hf O O Hf O Hf Hf Hf O Tl Tl Tl Tl O Tl Tl O Tl Tl Tl Tl O Tl O Tl O", "tags": "111010001010100110011111111010010001111111010010001100111010000001000010112111222221212221211121221211112122112121212222221122122212111112112112111111111111111111", "positions_angstrom": [[4.379, 1.603, 10.288], [2.406, 7.555, 9.519], [6.015, 5.541, 11.217], [7.817, 4.798, 7.788], [0.267, 4.163, 11.893], [1.522, 1.25, 6.037], [5.402, 3.393, 7.531], [4.64, 0.647, 6.168], [5.905, 10.051, 12.655], [2.52, 8.545, 5.217], [4.203, 4.479, 9.582], [1.077, 5.396, 6.518], [4.666, 0.343, 9.317], [9.558, 6.74, 7.749], [8.636, 4.002, 6.632], [9.31, 1.074, 8.89], [3.29, 7.354, 10.866], [3.071, 0.876, 5.923], [10.462, 2.067, 8.391], [4.835, 7.635, 10.354], [2.562, 8.264, 11.995], [7.339, 6.761, 9.255], [3.898, 1.091, 12.935], [9.874, 5.515, 11.613], [10.2, 1.578, 11.742], [0.95, 8.13, 12.457], [5.069, 0.355, 13.835], [1.106, 8.886, 5.934], [8.651, 5.587, 12.599], [4.436, 5.568, 5.536], [0.708, 10.421, 5.474], [0.592, 2.897, 9.618], [4.964, 9.688, 5.535], [10.241, 6.297, 6.33], [1.336, 2.779, 5.432], [6.787, 9.714, 11.388], [4.552, 4.83, 11.123], [8.214, 10.48, 11.373], [3.748, 2.103, 11.72], [9.606, 0.148, 12.285], [3.381, 5.87, 11.544], [9.406, 5.298, 10.007], [2.011, 4.146, 6.064], [0.148, 9.446, 11.905], [1.316, 8.785, 7.561], [4.153, 4.334, 8.016], [2.196, 2.425, 11.587], [5.995, 3.208, 6.007], [0.04, 7.7, 5.552], [4.352, 5.691, 7.157], [0.372, 6.811, 11.684], [9.261, 0.223, 13.831], [7.597, 3.036, 5.901], [9.241, 5.176, 5.662], [3.243, 10.037, 9.298], [0.676, 2.759, 11.228], [6.354, 6.989, 10.53], [9.753, 3.099, 7.373], [7.102, 8.118, 11.41], [5.626, 4.54, 5.142], [3.855, 8.33, 7.456], [4.02, 8.399, 5.826], [4.667, 7.1, 5.09], [5.421, 1.825, 5.403], [1.115, 1.322, 7.582], [6.012, 10.142, 9.965], [2.792, 3.655, 7.417], [5.012, 0.698, 7.753], [2.661, 8.774, 8.478], [3.067, 4.83, 5.022], [4.553, 3.502, 12.018], [8.626, 5.834, 8.718], [9.616, 3.333, 20.585], [2.274, 2.273, 17.775], [2.285, 2.083, 24.977], [3.797, 5.444, 19.161], [4.118, 9.36, 20.771], [7.801, 5.233, 19.073], [7.534, 8.481, 24.55], [2.283, 5.895, 23.454], [0.534, 8.482, 24.552], [0.535, 3.231, 24.552], [7.535, 7.008, 23.162], [9.212, 0.444, 21.364], [0.534, 9.733, 22.967], [7.891, 4.373, 15.658], [0.535, 1.76, 23.162], [5.785, 7.336, 24.976], [0.535, 4.482, 22.969], [5.8, 6.602, 19.224], [9.282, 9.775, 24.923], [4.281, 7.985, 19.151], [2.31, 5.792, 21.367], [4.47, 9.752, 14.844], [9.283, 2.083, 24.976], [9.294, 5.748, 21.393], [4.035, 8.481, 24.553], [7.533, 1.758, 23.162], [5.786, 1.432, 19.424], [5.784, 5.894, 23.454], [9.442, 8.563, 20.432], [5.972, 1.446, 14.571], [5.802, 5.338, 21.036], [5.89, 5.585, 17.509], [2.284, 7.334, 24.978], [0.773, 5.789, 19.108], [5.783, 0.645, 23.451], [9.284, 7.334, 24.977], [5.739, 0.296, 21.234], [2.353, 0.367, 21.333], [4.032, 4.481, 22.971], [0.475, 9.745, 20.863], [7.534, 9.732, 22.966], [2.436, 6.975, 18.98], [4.032, 9.731, 22.969], [7.528, 0.248, 19.239], [2.282, 9.776, 24.926], [2.283, 0.646, 23.452], [0.534, 7.009, 23.163], [9.284, 0.646, 23.451], [5.784, 2.085, 24.977], [5.783, 4.526, 24.928], [0.469, 0.746, 19.429], [5.964, 2.462, 17.658], [7.534, 3.23, 24.552], [4.034, 1.759, 23.163], [2.218, 7.47, 17.121], [4.034, 7.007, 23.166], [7.532, 4.482, 22.969], [2.281, 4.526, 24.929], [7.802, 4.435, 20.867], [9.284, 5.895, 23.453], [7.493, 9.285, 20.726], [1.976, 3.338, 20.631], [5.772, 8.242, 21.18], [2.45, 1.667, 19.601], [3.809, 4.424, 20.851], [9.284, 4.524, 24.925], [4.048, 0.244, 19.209], [9.062, 1.656, 19.616], [5.784, 9.776, 24.925], [0.528, 4.803, 20.791], [7.258, 4.028, 17.445], [4.034, 3.23, 24.553], [2.029, 8.528, 20.277], [10.445, 9.675, 15.54], [0.857, 6.114, 15.785], [9.25, 7.373, 18.221], [3.887, 3.783, 16.621], [8.844, 2.622, 17.871], [0.283, 2.653, 16.358], [7.206, 0.276, 16.21], [0.929, 8.016, 14.057], [7.833, 6.566, 14.59], [8.369, 9.677, 7.904], [2.968, 10.039, 16.858], [3.881, 7.479, 14.625], [4.323, 2.666, 20.09], [7.815, 3.007, 13.63], [7.198, 2.636, 20.255], [7.66, 2.439, 10.143], [7.187, 8.012, 19.101]]}, "structure_after_r2SCAN": {"cell_angstrom": [10.5, 10.5, 30.0], "elements": "O O O O O Si O Si O O O O Si O Si O Si O Si O O O O Si O Si Si Si O Si O O O Si O Si Si O Si Si O O Si O O Si O Si O O O O O O O Si Si O O O O Si O O O O O O Si O O Si O O O O Hf O Hf Hf Hf Hf O O O O O O O Hf O O O O O O Hf O Hf Hf O O O O O O Hf O O O O Hf O Hf O O O Hf O Hf O O O O Hf O O O O O Hf Hf Hf O O Hf Hf O O Hf O Hf Hf Hf O Tl Tl Tl Tl O Tl Tl O Tl Tl Tl Tl O Tl O Tl O", "tags": "111010001010100110011111111010010001111111010010001100111010000001000010112111222221212221211121221211112122112121212222221122122212111112112112111111111111111111", "positions_angstrom": [[4.388, 1.57, 10.32], [2.431, 7.543, 9.5], [5.997, 5.537, 11.252], [7.817, 4.798, 7.788], [0.338, 4.219, 11.844], [1.522, 1.25, 6.037], [5.402, 3.393, 7.531], [4.64, 0.647, 6.168], [6.103, 10.406, 12.545], [2.52, 8.545, 5.217], [4.218, 4.471, 9.58], [1.077, 5.396, 6.518], [4.664, 0.337, 9.314], [9.558, 6.74, 7.749], [8.636, 4.002, 6.632], [9.302, 1.092, 8.875], [3.295, 7.354, 10.868], [3.071, 0.876, 5.923], [10.462, 2.067, 8.391], [4.839, 7.612, 10.342], [2.583, 8.305, 11.956], [7.375, 6.756, 9.327], [3.912, 1.086, 12.988], [9.96, 5.57, 11.501], [10.156, 1.65, 11.702], [0.965, 8.196, 12.345], [5.236, 0.504, 13.815], [1.106, 8.886, 5.934], [8.693, 5.726, 12.414], [4.436, 5.568, 5.536], [0.708, 10.421, 5.474], [0.63, 2.892, 9.598], [4.964, 9.688, 5.535], [10.241, 6.297, 6.33], [1.336, 2.779, 5.432], [6.84, 9.762, 11.311], [4.533, 4.829, 11.131], [8.313, 10.412, 11.134], [3.747, 2.078, 11.749], [9.626, 0.153, 12.147], [3.352, 5.861, 11.525], [9.493, 5.257, 9.92], [2.011, 4.146, 6.064], [0.24, 9.533, 11.726], [1.316, 8.785, 7.561], [4.153, 4.334, 8.016], [2.188, 2.372, 11.607], [5.995, 3.208, 6.007], [0.04, 7.7, 5.552], [4.352, 5.691, 7.157], [0.438, 6.875, 11.519], [9.186, 0.13, 13.662], [7.597, 3.036, 5.901], [9.241, 5.176, 5.662], [3.235, 10.049, 9.278], [0.696, 2.782, 11.209], [6.353, 6.986, 10.581], [9.753, 3.099, 7.373], [7.027, 8.152, 11.478], [5.626, 4.54, 5.142], [3.855, 8.33, 7.456], [4.02, 8.399, 5.826], [4.667, 7.1, 5.09], [5.421, 1.825, 5.403], [1.115, 1.322, 7.582], [6.018, 10.105, 9.895], [2.792, 3.655, 7.417], [5.012, 0.698, 7.753], [2.661, 8.774, 8.478], [3.067, 4.83, 5.022], [4.529, 3.493, 12.015], [8.626, 5.834, 8.718], [9.996, 3.884, 20.207], [2.686, 2.743, 17.303], [2.688, 2.635, 24.568], [4.286, 6.009, 18.82], [4.51, 9.93, 20.356], [8.106, 5.834, 18.72], [7.938, 9.033, 24.141], [2.686, 6.447, 23.046], [0.937, 9.034, 24.144], [0.938, 3.783, 24.143], [7.938, 7.56, 22.753], [9.601, 1.01, 20.943], [0.937, 10.285, 22.559], [8.078, 4.821, 15.269], [0.938, 2.312, 22.753], [6.188, 7.888, 24.567], [0.938, 5.034, 22.56], [6.217, 7.218, 18.909], [9.685, 10.327, 24.514], [4.659, 8.56, 18.755], [2.716, 6.348, 20.939], [4.937, 9.812, 14.841], [9.686, 2.635, 24.567], [9.692, 6.301, 20.981], [4.438, 9.033, 24.144], [7.936, 2.31, 22.753], [6.175, 1.99, 19.027], [6.187, 6.446, 23.045], [9.846, 9.132, 20.018], [5.992, 1.728, 14.528], [6.206, 5.909, 20.707], [6.306, 6.316, 17.078], [2.687, 7.886, 24.569], [1.174, 6.284, 18.704], [6.186, 1.197, 23.043], [9.687, 7.886, 24.568], [6.151, 0.84, 20.814], [2.755, 0.929, 20.904], [4.435, 5.033, 22.562], [0.874, 10.324, 20.451], [7.937, 10.284, 22.557], [2.854, 7.444, 18.686], [4.435, 10.283, 22.56], [7.932, 0.833, 18.8], [2.685, 10.328, 24.517], [2.686, 1.198, 23.044], [0.938, 7.561, 22.754], [9.687, 1.198, 23.042], [6.187, 2.637, 24.568], [6.186, 5.078, 24.519], [0.858, 1.327, 19.009], [6.284, 3.077, 17.3], [7.937, 3.782, 24.144], [4.437, 2.311, 22.754], [2.763, 7.766, 16.75], [4.437, 7.559, 22.757], [7.935, 5.034, 22.56], [2.684, 5.078, 24.52], [8.194, 4.985, 20.496], [9.687, 6.447, 23.044], [7.901, 9.872, 20.309], [2.376, 3.899, 20.165], [6.18, 8.79, 20.749], [2.862, 2.21, 19.157], [4.226, 4.948, 20.468], [9.687, 5.076, 24.517], [4.459, 0.788, 18.774], [9.452, 2.237, 19.203], [6.188, 10.328, 24.516], [0.922, 5.33, 20.405], [7.577, 4.591, 17.105], [4.437, 3.782, 24.144], [2.408, 9.084, 19.869], [10.653, 9.895, 15.37], [1.38, 6.285, 15.552], [9.668, 7.829, 17.899], [4.371, 3.633, 15.785], [9.225, 3.287, 17.51], [0.629, 2.896, 15.928], [7.343, 0.127, 15.93], [0.75, 8.076, 13.92], [8.229, 7.041, 14.303], [8.395, 9.632, 8.038], [3.236, 10.299, 16.493], [4.835, 7.201, 15.214], [4.715, 3.179, 19.747], [7.869, 3.314, 13.491], [7.582, 3.198, 19.86], [7.66, 2.481, 10.208], [7.589, 8.635, 18.675]]}, "run_times": ["melt and quench of 2 cells with the learned potential PET-MAD, 64 runs (162 atoms): 2,665 to 5,609 s each on 4 vCPUs (AMD EPYC, Intel Xeon).", "r²SCAN relaxation, 119 runs (162 atoms): 107 to 829 s each on 16 vCPUs (AMD EPYC, Intel Xeon).", "HSE06 single point, 4 runs (162 atoms): 426 to 900 s each on 16 vCPUs (AMD EPYC, Intel Xeon)."]}